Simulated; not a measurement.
{"formula": "Ba3GaBi3", "space_group": "Cmce", "property": "refractive index and optical absorption", "method": {"name": "r²SCAN+rVV10 by independent particles, moved to HSE06's gap, without excitons, local fields, phonons or spin–orbit coupling", "program": "dft", "known_error": "In our test on PbTe, whose gap spin–orbit coupling nearly closes, this method falsely made it a solar cell of 28% efficiency."}, "notes": ["If p, d or f levels of Bi form a band edge, spin–orbit coupling mixes them, which can brighten a weak or forbidden transition, though not one that parity forbids, and can shrink the spread between polarisations.", "The remaining notes are on the crystal's structure and ground state.", "The ground state's band edges weren't searched for again with spin–orbit coupling, so its gap with that may be too wide. The ground state's two gaps alone don't show whether spin–orbit coupling has inverted the bands.", "Without spin–orbit coupling, the gap in r²SCAN+rVV10 of a compound of Pb, Bi or Po can be far wider than the real one, as it is in PbTe and Bi₂Te₃."], "caution": "Some of these results are doubtful; see the notes after them.", "structure": {"cell": {"a": 21.532, "b": 7.276, "c": 14.325}, "sites": [["Ba", "8f", 0, 0.197, 0.1421], ["Ba", "16g", 0.1729, 0.2031, 0.873], ["Ga", "8d", 0.413, 0, 0], ["Bi", "8f", 0, 0.2044, 0.394], ["Bi", "16g", 0.1607, 0.2079, 0.6225]], "relaxed_in": "r²SCAN+rVV10", "starting_structure": "a calculated one from the Alexandria database"}, "values": {"refractive_index_at_long_wavelengths": 3.54, "electronic_permittivity": 12.5, "refractive_index_at_589_nm": 3.83, "refractive_index_at_589_nm_by_polarisation": {"along a": 3.82, "along b": 3.73, "along c": 3.95}, "birefringence_at_long_wavelengths": 0.194, "birefringence_at_589_nm": 0.225, "abbe_number": null, "onset_of_direct_absorption_at_1_per_μm_eV": 0.81, "onset_above_band_gap_eV": 0.39, "onset_of_direct_absorption_at_10_per_μm_eV": 1.41, "direct_absorption_at_589_nm_per_μm": 30, "efficiency_of_an_ideal_solar_cell_0.5_μm_thick_by_direct_absorption_percent": 8.7}, "ground_state": {"method": "r²SCAN+rVV10", "program": "dft", "energy_above_hull_meV_per_atom": 0, "magnetic_order": "none"}, "notes_on_the_results": {"notes": ["Spin–orbit coupling takes much of HSE06's gap, so this spectrum, which lacks it, may be far from the real one.", "Every transition is moved up by 0.20 eV, which makes the least direct gap 0.42 eV, as in HSE06. That is also its band gap.", "The transition across r²SCAN+rVV10's least direct gap, at Γ, is forbidden or nearly so: its Kane energy 2|p|²/m is under 0.01 eV. The first transition at that point whose mean Kane energy is 1 eV or more lies 0.66 eV higher.", "Direct absorption that is under 1 per μm, but can still matter in a thick piece, begins at the least direct gap of 0.42 eV.", "Some polarisation reaches 1 per μm at 0.77 eV, and at 0.99 eV all of them do, a spread of 0.22 eV. By axis, it is first reached at 0.99 eV along a, 0.82 eV along b and 0.77 eV along c.", "Up to 7 eV, the mean ε₂, smoothed by 0.1 eV, has a peak of 12 at 3.1 eV.", "Light of 589 nm lies above the direct gap, so the index there is the real part of a complex one, which we haven't tested and which can change fast with the wavelength. The mean index doesn't rise from 656 nm to 486, where it is 3.67 and 3.35, so it has no Abbe number.", "Sunlight (AM1.5G) offers 66.8 mA/cm² above the band gap of 0.42 eV, of which a film 500 nm thick on a mirror, with no reflection at its front, absorbs 56.5. With only the radiative loss of a perfect absorber with that gap, a film's efficiency would be 8.7%.", "Spin–orbit coupling, which is left out, leaves little or no band gap, and may move the onsets too. A solar cell's efficiency could be far from this one.", "The onsets share the error of HSE06's gap. In our tests on 27 semiconductors to which it gave under 1 eV, HSE06 missed the measured gap by 0.2 eV on average."]}, "run_times": {"this_property": ["HSE06 single point with band energies, 2 runs (28 atoms, 6 k-points): 45 s (bands at 2 k-points) and 47 s (bands at 4 k-points) on 32 vCPUs (AMD EPYC).", "r²SCAN+rVV10 single point with independent-particle optics (28 atoms, 45 k-points, 422 bands, k·p interpolation between the k-points): 2.5 min on 16 vCPUs (AMD EPYC).", "r²SCAN+rVV10 single point with independent-particle optics (28 atoms, 45 k-points, 1 k-point for the optics, 99 empty bands): 64 s on 16 vCPUs (AMD EPYC).", "Together these used 1.8 vCPU-hours."]}}